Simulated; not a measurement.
{"formula": "Na4Np3PuS8", "space_group": "R-3m", "property": "magnetic ground state among collinear orders", "method": {"name": "r²SCAN", "program": "dft", "known_error": "On compounds of Ce, Yb and the actinides in our tests, it told rightly whether a magnet has a net moment or is an antiferromagnet in 29 of 41, and gave moments to 30 of 43 that have no magnetic order."}, "notes": ["The moments are spins alone, and a site's is that within a sphere whose radius is about 0.4 of its atom's shortest bond.", "A label such as S2 counts that element's sites, in the structure's order.", "The values with spin–orbit coupling rest on a further run, with no atom moved and the spins started along c. All the others leave it out. A small change in an actinide's spin doesn't show that the coupling matters little.", "A partly filled 5f shell has several states in r²SCAN, and a calculation can end in one that is up to 0.1 eV per atom above the lowest, with another gap and another ranking of the magnetic orders.", "The moments on neptunium and plutonium are the spins alone, without the orbital moment, which opposes the spin and is usually as large or larger. The real moments on neptunium and plutonium, and their order, may be quite different, or they may vanish. With five 5f electrons plutonium's real moment is about 1 μB at most, and with six it is zero, so a larger spin here doesn't mean a larger real moment.", "r²SCAN puts the filled 5f levels of neptunium and plutonium too high and the empty ones too low, so the real gap may be much wider than r²SCAN's.", "The ground state's two gaps alone don't show whether spin–orbit coupling has inverted the bands.", "With spin–orbit coupling a gap in r²SCAN is usually too narrow, unless the bands are inverted, so it needn't be nearer the real one than the gap without."], "caution": "Some of these results are doubtful; see the notes after them.", "structure": {"cell": {"a": 8.199, "c": 19.799}, "sites": [["Na", "3a", 0, 0, 0], ["Na", "9e", 0.5, 0, 0], ["Np", "9d", 0.5, 0, 0.5], ["Pu", "3b", 0, 0, 0.5], ["S", "6c", 0, 0, 0.2444], ["S", "18h", 0.1667, 0.8333, 0.0895]], "relaxed_in": "r²SCAN", "starting_structure": "a calculated one from the Alexandria database"}, "values": {"magnetic_order": "ferromagnetic", "kind_of_order_is_decided_in_this_method": false, "net_moment_μB_per_formula_unit": 17.0, "magnetisation_T": 0.52, "site_moments_μB": {"Np": 3.65, "Pu": 4.8, "S2": -0.05}, "with_spin_orbit": {"sizes_of_spin_moments_μB": {"Np": 3.51, "Pu": 4.62}, "net_spin_moment_μB_per_formula_unit": 16.48}, "without_it_on_the_same_k_points": {"sizes_of_spin_moments_μB": {"Np": 3.65, "Pu": 4.8}, "net_spin_moment_μB_per_formula_unit": 17.0}, "list_of_orders_from_another_structure_or_filling": [{"order": "parallel spins", "energy_meV_per_magnetic_atom": 0}, {"order": "spins opposed in none of the Np–Np pairs at 4.10 Å, none of the Np–Pu pairs at 4.10 Å and all of the Np–Np pairs at 7.01 Å", "energy_meV_per_magnetic_atom": 0.3}, {"order": "spins opposed in 2/3 of the Np–Np pairs at 4.10 Å, 1/3 of the Np–Pu pairs at 4.10 Å and 2/3 of the Np–Np pairs at 7.01 Å", "energy_meV_per_magnetic_atom": 23}, {"order": "Np opposed to Pu (spins opposed in none of the Np–Np pairs at 4.10 Å, all of the Np–Pu pairs at 4.10 Å and none of the Np–Np pairs at 7.01 Å)", "energy_meV_per_magnetic_atom": 24}]}, "ground_state": {"method": "r²SCAN", "program": "dft", "energy_above_hull_meV_per_atom": 0}, "notes_on_the_results": {"notes": ["Opposed spins lay about as low or lower in the rougher runs, and that order may not have been relaxed in the structure by which parallel spins then gained, so the kind of order isn't decided.", "By their coarse meshes of k-points, the list's energies can be several meV off.", "The runs in the list of orders had another structure, spin state or filling of the orbitals than the ground state, so their energies don't measure the coupling of its spins.", "This is the lowest state found from 18 collinear starts. The list's distances and energies, per Np or Pu atom, are from rougher runs with fewer k-points, on one structure close to the final one. With the two compared states relaxed and with the full k-points, the best other state lies 4.1 meV per Np or Pu atom higher. The list leaves out further states, from +24 up.", "Parallel spins gain 51 meV per Np or Pu atom on leaving the crystal's symmetry, under which the electrons share a degenerate level's orbitals equally. That comes from filling some of those orbitals rather than others, together with the distortion, and mostly from the filling if the atoms hardly move.", "Spin–orbit coupling, which the search of orders leaves out, splits an f shell's levels by itself, so the real crystal may gain nothing by distorting."]}}